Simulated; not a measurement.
{"material": "amorphous Sc₀.₉B₀.₁O₁.₅ on GaN", "family": "amorphous insulators on GaN and silicon carbide", "design": {"channel": "GaN", "host": "Sc", "guest": "B", "share": 0.1, "nitrogen": 0}, "what": "one cell of amorphous Sc₀.₉B₀.₁O₁.₅", "formula": "Sc38B4O63", "method": "Quenched from the melt with the learned potential PET-MAD, which also gave the vibrations, and relaxed with its cell in r²SCAN (our DFT code). The gap with vibrations is from one snapshot, so its difference from the gap at rest is noisy. A gap is at Γ. It passes over one filled level for every 20 anions, and up to as many empty ones that are spread over fewer than ten atoms. Our DFT code is version 0.2.0, and VASP is version 6.6.1, in our patched build r10. PET-MAD gives forces in two ways, as the gradient of its energy and by a quicker direct prediction, which needn't agree with it. This cell was quenched with the gradient, and the glasses in the method's own check against measurements with the direct forces. The optical permittivity is from r²SCAN in VASP.", "check_against_measurements": {"summary": "Barriers for holes were compared with 18 photoemission values from three groups, mostly of simple oxides on GaN. A change of insulator within one group's values was 0.63 eV off, against 1.03 eV for predicting no change, but among the metal oxides alone it was hardly better than predicting no change. Barriers for electrons failed the same check (1.6 eV off, no better than no change), and oxynitrides, the interface's own dipole and the other properties are unchecked.", "properties": {"barrier for holes": {"bar": "missed, with an error in a change of 0.63 eV, where 0.5 was allowed and predicting no change gives 1.03", "least_change_taken_as_resolved": "0.65 eV"}}, "failed": {"barrier for electrons": "an error in a change of 1.63 eV, against a bar of 0.50 and 1.60 for predicting no change"}}, "known_limit": "Against 12 measured cases on GaN and SiC, ten of this method's conduction edges were within about 0.8 eV, as often high as low. MgO's was about 3 eV too low, and that of an oxide of Al and Ti 1.5 eV too high. So a change in the barrier for electrons between insulators was no better than predicting none.", "caveats": ["By our own rule, a cell is partly crystallised if its cations' strongest Bragg peak is over half a perfect crystal's. Glassy ones have 0.15 to 0.4 of it, and some lie between.", "The hybrid's gaps of these glasses can miss those of real films by about 2 eV either way. Silica's is 9.9 eV against a measured 8.9 (Afanas'ev and Stesmans, 2000), and MgO's barriers on GaN are 2.3 eV for holes and 0.1 for electrons, against a measured 1.2 and 2.8 (Supardan and colleagues, 2019)."], "quench_ps": 13.8, "partly_crystallised": false, "density_g_cm3": 3.441, "optical_permittivity_zz": 3.903, "gap_ev": {"r2scan": 4.534, "hse06": 5.76, "dielectric_dependent_pbe0": 6.583, "dielectric_dependent_pbe0_with_vibrations": 6.11}, "cations": {"B": {"anions_around": 3.0, "median_bond_angstrom": 1.372}, "Sc": {"anions_around": 5.632, "median_bond_angstrom": 2.093}}, "largest_force_left_ev_angstrom": 0.044, "structure_from_learned_potential": {"lattice_angstrom": [[11.005, 0.0, 0.0], [0.0, 11.005, 0.0], [0.0, 0.0, 11.005]], "sites_fractional": [["O", 0.0567, 0.9628, 0.8889], ["B", 0.4636, 0.5896, 0.8529], ["Sc", 0.6893, 0.9107, 0.5194], ["Sc", 0.1791, 0.3127, 0.9309], ["Sc", 0.1217, 0.5494, 0.6592], ["Sc", 0.6555, 0.3885, 0.5205], ["O", 0.0591, 0.7822, 0.3252], ["O", 0.7325, 0.2973, 0.6664], ["O", 0.4982, 0.6632, 0.1914], ["O", 0.3171, 0.1507, 0.5781], ["O", 0.9171, 0.0698, 0.4009], ["O", 0.7308, 0.0564, 0.626], ["Sc", 0.9949, 0.1314, 0.8318], ["Sc", 0.8381, 0.1846, 0.5508], ["O", 0.2965, 0.8106, 0.2539], ["Sc", 0.4721, 0.0071, 0.6955], ["B", 0.3485, 0.4659, 0.5016], ["Sc", 0.4456, 0.5171, 0.2828], ["B", 0.5698, 0.1077, 0.4493], ["Sc", 0.3887, 0.7797, 0.0822], ["O", 0.5878, 0.995, 0.8584], ["O", 0.8681, 0.5851, 0.379], ["O", 0.4843, 0.1785, 0.0945], ["O", 0.3562, 0.9625, 0.0216], ["O", 0.6731, 0.2718, 0.9386], ["Sc", 0.3017, 0.2183, 0.4085], ["Sc", 0.8317, 0.6239, 0.5483], ["O", 0.9657, 0.8243, 0.0904], ["O", 0.9719, 0.5531, 0.1611], ["Sc", 0.9007, 0.7091, 0.2405], ["O", 0.9782, 0.332, 0.2413], ["O", 0.7416, 0.6661, 0.1574], ["Sc", 0.1343, 0.4321, 0.2119], ["O", 0.1816, 0.4531, 0.0457], ["O", 0.3914, 0.5812, 0.4745], ["Sc", 0.4219, 0.9133, 0.3636], ["O", 0.4959, 0.1845, 0.7479], ["Sc", 0.8292, 0.2516, 0.0356], ["Sc", 0.6061, 0.595, 0.059], ["O", 0.28, 0.4347, 0.6012], ["O", 0.9382, 0.5305, 0.669], ["O", 0.9197, 0.1016, 0.1311], ["O", 0.8133, 0.3382, 0.4493], ["Sc", 0.6812, 0.1674, 0.7841], ["Sc", 0.0503, 0.1668, 0.2781], ["O", 0.8361, 0.4536, 0.0186], ["O", 0.14, 0.7, 0.7801], ["O", 0.1875, 0.174, 0.7774], ["O", 0.1538, 0.0253, 0.2226], ["Sc", 0.1387, 0.1104, 0.5971], ["Sc", 0.8263, 0.4222, 0.2936], ["O", 0.835, 0.8289, 0.8775], ["O", 0.8294, 0.1041, 0.8976], ["O", 0.5762, 0.798, 0.4116], ["Sc", 0.3021, 0.1153, 0.1512], ["Sc", 0.9347, 0.4488, 0.8333], ["O", 0.1928, 0.7575, 0.0239], ["Sc", 0.6446, 0.8043, 0.2352], ["Sc", 0.2025, 0.5951, 0.9342], ["O", 0.5103, 0.4219, 0.1322], ["O", 0.8439, 0.8063, 0.553], ["O", 0.2541, 0.5499, 0.2815], ["Sc", 0.5067, 0.3343, 0.97], ["O", 0.5588, 0.2302, 0.4519], ["O", 0.3807, 0.6245, 0.9443], ["O", 0.1245, 0.1977, 0.4436], ["O", 0.3425, 0.8129, 0.5067], ["O", 0.9767, 0.5957, 0.9477], ["O", 0.7117, 0.9659, 0.112], ["O", 0.6201, 0.4369, 0.3357], ["Sc", 0.3421, 0.2733, 0.7102], ["Sc", 0.9671, 0.8913, 0.4473], ["Sc", 0.2342, 0.0139, 0.8942], ["Sc", 0.6582, 0.8289, 0.8379], ["O", 0.7379, 0.2479, 0.2032], ["O", 0.5575, 0.5139, 0.8932], ["O", 0.5882, 0.8386, 0.6643], ["O", 0.6584, 0.5712, 0.5685], ["O", 0.3887, 0.0918, 0.3172], ["O", 0.2224, 0.2668, 0.2363], ["O", 0.3832, 0.3822, 0.4165], ["O", 0.5108, 0.0191, 0.5155], ["O", 0.9811, 0.2907, 0.9183], ["Sc", 0.2151, 0.8166, 0.6418], ["Sc", 0.5711, 0.275, 0.2511], ["B", 0.9258, 0.536, 0.0481], ["Sc", 0.5419, 0.0097, 0.0423], ["O", 0.5001, 0.9043, 0.1914], ["O", 0.653, 0.0562, 0.3712], ["O", 0.4516, 0.6304, 0.7377], ["O", 0.8121, 0.8642, 0.3151], ["O", 0.1389, 0.6764, 0.538], ["O", 0.57, 0.7678, 0.9842], ["Sc", 0.1325, 0.8578, 0.1728], ["Sc", 0.2351, 0.6972, 0.3874], ["O", 0.1213, 0.4535, 0.8132], ["O", 0.0986, 0.9351, 0.5706], ["Sc", 0.7953, 0.054, 0.2584], ["Sc", 0.8632, 0.962, 0.0124], ["Sc", 0.0132, 0.7807, 0.9078], ["Sc", 0.5107, 0.6917, 0.5735], ["O", 0.1971, 0.1519, 0.0079], ["O", 0.3507, 0.3458, 0.8774], ["O", 0.9748, 0.1694, 0.6615], ["O", 0.314, 0.9368, 0.7472]]}, "structure_after_r2scan": {"lattice_angstrom": [[10.992, 0.022, -0.34], [0.022, 10.99, 0.087], [-0.34, 0.087, 11.036]], "sites_fractional": [["O", 0.0609, 0.979, 0.8966], ["B", 0.4453, 0.6417, 0.8354], ["Sc", 0.6968, 0.9025, 0.5542], ["Sc", 0.188, 0.3222, 0.9113], ["Sc", 0.1057, 0.5625, 0.6519], ["Sc", 0.6159, 0.3884, 0.5112], ["O", 0.0627, 0.7798, 0.3153], ["O", 0.6956, 0.28, 0.6526], ["O", 0.4826, 0.6486, 0.1854], ["O", 0.3286, 0.1298, 0.5909], ["O", 0.9535, 0.0245, 0.3871], ["O", 0.7447, 0.0448, 0.6555], ["Sc", 0.9885, 0.1344, 0.8076], ["Sc", 0.8085, 0.1864, 0.551], ["O", 0.2976, 0.8105, 0.2602], ["Sc", 0.4614, 0.0107, 0.6932], ["B", 0.3397, 0.465, 0.5386], ["Sc", 0.4085, 0.4899, 0.2406], ["B", 0.5883, 0.1014, 0.4408], ["Sc", 0.3804, 0.7816, 0.0885], ["O", 0.5879, 0.9914, 0.8606], ["O", 0.8694, 0.5864, 0.3737], ["O", 0.5094, 0.1607, 0.115], ["O", 0.3534, 0.9639, 0.0407], ["O", 0.6597, 0.2706, 0.938], ["Sc", 0.3392, 0.2139, 0.4197], ["Sc", 0.8123, 0.6125, 0.5371], ["O", 0.9658, 0.8301, 0.0892], ["O", 0.9667, 0.5384, 0.1573], ["Sc", 0.8984, 0.705, 0.2256], ["O", 0.0072, 0.3207, 0.2627], ["O", 0.7282, 0.6496, 0.1451], ["Sc", 0.1466, 0.4204, 0.209], ["O", 0.1932, 0.4494, 0.043], ["O", 0.3705, 0.5707, 0.4835], ["Sc", 0.4254, 0.9025, 0.3731], ["O", 0.4798, 0.1798, 0.7786], ["Sc", 0.825, 0.2612, 0.0278], ["Sc", 0.5823, 0.5937, 0.0428], ["O", 0.2326, 0.44, 0.5901], ["O", 0.9268, 0.5272, 0.6605], ["O", 0.9024, 0.1101, 0.1454], ["O", 0.7835, 0.3422, 0.4426], ["Sc", 0.6728, 0.1575, 0.7929], ["Sc", 0.0458, 0.1399, 0.2806], ["O", 0.8455, 0.4525, 0.9894], ["O", 0.1282, 0.7102, 0.7821], ["O", 0.1801, 0.177, 0.7725], ["O", 0.1535, 0.0474, 0.1744], ["Sc", 0.1381, 0.1121, 0.5828], ["Sc", 0.8592, 0.4156, 0.2992], ["O", 0.8302, 0.836, 0.8793], ["O", 0.8337, 0.1187, 0.8958], ["O", 0.58, 0.7823, 0.4324], ["Sc", 0.3267, 0.1176, 0.1574], ["Sc", 0.9403, 0.4534, 0.8286], ["O", 0.1913, 0.7583, 0.0282], ["Sc", 0.6308, 0.7609, 0.2577], ["Sc", 0.1997, 0.5992, 0.9327], ["O", 0.5064, 0.4188, 0.0929], ["O", 0.8463, 0.7909, 0.5591], ["O", 0.2366, 0.5543, 0.2802], ["Sc", 0.477, 0.2827, 0.9602], ["O", 0.5447, 0.2125, 0.407], ["O", 0.3842, 0.6331, 0.9432], ["O", 0.1581, 0.1904, 0.4246], ["O", 0.3463, 0.8098, 0.514], ["O", 0.9843, 0.6021, 0.9488], ["O", 0.7226, 0.9669, 0.1043], ["O", 0.5529, 0.4356, 0.3359], ["Sc", 0.3442, 0.2801, 0.699], ["Sc", 0.9921, 0.8523, 0.4693], ["Sc", 0.2429, 0.0298, 0.8972], ["Sc", 0.6479, 0.8158, 0.8525], ["O", 0.753, 0.3133, 0.1856], ["O", 0.5714, 0.6284, 0.8502], ["O", 0.5812, 0.8335, 0.6749], ["O", 0.6416, 0.5618, 0.5665], ["O", 0.3609, 0.0658, 0.3296], ["O", 0.3098, 0.3107, 0.2504], ["O", 0.4224, 0.3667, 0.5482], ["O", 0.531, 0.0166, 0.5094], ["O", 0.9946, 0.2891, 0.9057], ["Sc", 0.2337, 0.8091, 0.6606], ["Sc", 0.5863, 0.2945, 0.2269], ["B", 0.9291, 0.5334, 0.0379], ["Sc", 0.5503, 0.9836, 0.0479], ["O", 0.521, 0.9005, 0.2196], ["O", 0.7053, 0.0691, 0.4111], ["O", 0.3854, 0.6671, 0.7259], ["O", 0.8021, 0.8336, 0.3098], ["O", 0.1225, 0.7, 0.5355], ["O", 0.5505, 0.7973, 0.0077], ["Sc", 0.1349, 0.8654, 0.1695], ["Sc", 0.2314, 0.6957, 0.3912], ["O", 0.1195, 0.4698, 0.8098], ["O", 0.1098, 0.9346, 0.5895], ["Sc", 0.8019, 0.0108, 0.2688], ["Sc", 0.8662, 0.9747, 0.01], ["Sc", 0.0095, 0.7908, 0.9053], ["Sc", 0.5002, 0.6893, 0.5738], ["O", 0.292, 0.1901, 0.9896], ["O", 0.3532, 0.3762, 0.8497], ["O", 0.9719, 0.1778, 0.6334], ["O", 0.3206, 0.9367, 0.7676]]}, "run_times": ["r²SCAN and HSE06 on the channel's crystal in our DFT code (4 atoms): 11 s on 16 vCPUs (Intel Xeon).", "melt and quench of the insulator on the channel with PET-MAD, 10 runs (292 atoms): 685 to 6,775 s each on 16 vCPUs (AMD EPYC, Intel Xeon).", "r²SCAN relaxation of the stack in our DFT code, 10 runs (382 atoms): 369 to 1,511 s each on 16 vCPUs (AMD EPYC, Intel Xeon).", "melt, quench and vibrations of the glass with PET-MAD, on its energy's gradient, 6 runs (105 atoms): 2,030 to 2,257 s each on 4 vCPUs (Intel Xeon).", "r²SCAN relaxation of the glass in our DFT code, 6 runs (105 atoms): 123 to 347 s each on 16 vCPUs (AMD EPYC).", "levels of the glass in our DFT code, once with HSE06 and twice with dielectric-dependent PBE0, 6 runs (105 atoms): 211 to 444 s each on 16 vCPUs (AMD EPYC, Intel Xeon)."]}